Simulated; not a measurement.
{"series": "Core levels after adsorption of BCl3 on monoclinic HfO₂(-111)", "what_changes": "how the surface is ended", "about": "These values are gathered from the members' own records, and the series may have further members that aren't given here. A pair of members is compared in the methods that have both. The methods disagree on it if two put it in opposite orders, each by more than any stated margin, and it's otherwise too close to tell if one is within that margin. Signs are counted likewise. A percentage is null where the mean size is within the margin. Agreement between methods doesn't show that they're right.", "quantities": [{"quantity": "B 1s binding energy from the clean face's vacuum level, in eV", "methods_and_checks": ["Plane-wave PAW DFT in VASP 6.6.1, as the difference of total energies with and without a core hole, corrected on a surface for the hole's periodic images. Each functional takes the same structure, which r²SCAN+rVV10 in our DFT code relaxed, mostly from a learned potential's proposal. Each element's binding energies are tied to one measured line, so the functionals' agreement on their size shows little, and it's their changes between members that test them. The runs have a frozen core, and on our test molecules r²SCAN's 2p shifts of Al, Si, P and S were on average 6 to 7% larger than all-electron PySCF's, by up to 0.6 eV, and some metals' were off by as large a share or more. A small shift whose initial- and final-state parts nearly cancel can be off by a larger one. A member with unlike atoms of an element gives the sort that its note names. Unless the quantity names an element, that atom can be of another element from one member to the next, as the one that binds comes first. Outside metals each face has its own zero, its vacuum level, so a change of binding energy between faces includes that of their potentials, and spectra wouldn't show it as it stands. Members can differ in their site and coverage, and their own records have the known errors."], "members": [{"member": "bare monoclinic HfO₂(-111)", "note": "1s of B in BCl3, bonded to 3 Cl, and to O of the surface; its sort is unchecked against measurements", "r²SCAN": 197.89, "HSE06": 197.87, "PBEsol": 197.89}, {"member": "hydroxylated monoclinic HfO₂(-111), with 2.3 terminal OH and 2.3 bridging OH per nm²", "note": "1s of B in BCl3, bonded to 3 Cl, and to O of the surface; its sort is unchecked against measurements", "r²SCAN": 197.87, "HSE06": 197.84, "PBEsol": 197.86}], "agreement": {"margin": 0.1, "all methods": {"on_each_member's_sign": {"agree": 2, "disagree": 0}, "on_each_pair's_order": {"agree": 0, "disagree": 0, "too_close_to_tell": 1}}, "HSE06 against r²SCAN": {"on_each_member's_sign": {"agree": 2, "disagree": 0}, "on_each_pair's_order": {"agree": 0, "disagree": 0, "too_close_to_tell": 1}, "mean_difference": -0.025, "mean_absolute_difference_as_percent_of_the_mean_size": 0.0, "mean_absolute_difference_in_changes_between_members_as_percent_of_their_mean_size": null}, "PBEsol against r²SCAN": {"on_each_member's_sign": {"agree": 2, "disagree": 0}, "on_each_pair's_order": {"agree": 0, "disagree": 0, "too_close_to_tell": 1}, "mean_difference": -0.005, "mean_absolute_difference_as_percent_of_the_mean_size": 0.0, "mean_absolute_difference_in_changes_between_members_as_percent_of_their_mean_size": null}}}, {"quantity": "shift from free BCl3's B bonded to 3 Cl, in eV", "methods_and_checks": ["Plane-wave PAW DFT in VASP 6.6.1, as the difference of total energies with and without a core hole, corrected on a surface for the hole's periodic images. Each functional takes the same structure, which r²SCAN+rVV10 in our DFT code relaxed, mostly from a learned potential's proposal. Each element's binding energies are tied to one measured line, so the functionals' agreement on their size shows little, and it's their changes between members that test them. The runs have a frozen core, and on our test molecules r²SCAN's 2p shifts of Al, Si, P and S were on average 6 to 7% larger than all-electron PySCF's, by up to 0.6 eV, and some metals' were off by as large a share or more. A small shift whose initial- and final-state parts nearly cancel can be off by a larger one. A member with unlike atoms of an element gives the sort that its note names. Unless the quantity names an element, that atom can be of another element from one member to the next, as the one that binds comes first. Outside metals each face has its own zero, its vacuum level, so a change of binding energy between faces includes that of their potentials, and spectra wouldn't show it as it stands. Members can differ in their site and coverage, and their own records have the known errors."], "members": [{"member": "bare monoclinic HfO₂(-111)", "note": "1s of B in BCl3, bonded to 3 Cl, and to O of the surface; counted from free BCl3's B bonded to 3 Cl; its sort is unchecked against measurements", "r²SCAN": -2.09, "HSE06": -2.11, "PBEsol": -2.09}, {"member": "hydroxylated monoclinic HfO₂(-111), with 2.3 terminal OH and 2.3 bridging OH per nm²", "note": "1s of B in BCl3, bonded to 3 Cl, and to O of the surface; counted from free BCl3's B bonded to 3 Cl; its sort is unchecked against measurements", "r²SCAN": -2.11, "HSE06": -2.14, "PBEsol": -2.12}], "agreement": {"margin": 0.1, "all methods": {"on_each_member's_sign": {"agree": 2, "disagree": 0}, "on_each_pair's_order": {"agree": 0, "disagree": 0, "too_close_to_tell": 1}}, "HSE06 against r²SCAN": {"on_each_member's_sign": {"agree": 2, "disagree": 0}, "on_each_pair's_order": {"agree": 0, "disagree": 0, "too_close_to_tell": 1}, "mean_difference": -0.025, "mean_absolute_difference_as_percent_of_the_mean_size": 1.2, "mean_absolute_difference_in_changes_between_members_as_percent_of_their_mean_size": null}, "PBEsol against r²SCAN": {"on_each_member's_sign": {"agree": 2, "disagree": 0}, "on_each_pair's_order": {"agree": 0, "disagree": 0, "too_close_to_tell": 1}, "mean_difference": -0.005, "mean_absolute_difference_as_percent_of_the_mean_size": 0.2, "mean_absolute_difference_in_changes_between_members_as_percent_of_their_mean_size": null}}}, {"quantity": "Cl 2p3/2 binding energy from the clean face's vacuum level, in eV", "methods_and_checks": ["Plane-wave PAW DFT in VASP 6.6.1, as the difference of total energies with and without a core hole, corrected on a surface for the hole's periodic images. Each functional takes the same structure, which r²SCAN+rVV10 in our DFT code relaxed, mostly from a learned potential's proposal. Each element's binding energies are tied to one measured line, so the functionals' agreement on their size shows little, and it's their changes between members that test them. The runs have a frozen core, and on our test molecules r²SCAN's 2p shifts of Al, Si, P and S were on average 6 to 7% larger than all-electron PySCF's, by up to 0.6 eV, and some metals' were off by as large a share or more. A small shift whose initial- and final-state parts nearly cancel can be off by a larger one. A member with unlike atoms of an element gives the sort that its note names. Unless the quantity names an element, that atom can be of another element from one member to the next, as the one that binds comes first. Outside metals each face has its own zero, its vacuum level, so a change of binding energy between faces includes that of their potentials, and spectra wouldn't show it as it stands. Members can differ in their site and coverage, and their own records have the known errors."], "members": [{"member": "bare monoclinic HfO₂(-111)", "note": "2p3/2 of Cl in BCl3, bonded to B, and to Hf of the surface; its sort is unchecked against measurements", "r²SCAN": 204.19, "HSE06": 204.2, "PBEsol": 204.21}, {"member": "hydroxylated monoclinic HfO₂(-111), with 2.3 terminal OH and 2.3 bridging OH per nm²", "note": "2p3/2 of Cl in BCl3, bonded to B, and to Hf of the surface; its sort is unchecked against measurements", "r²SCAN": 204.14, "HSE06": 204.13, "PBEsol": 204.14}], "agreement": {"margin": 0.1, "all methods": {"on_each_member's_sign": {"agree": 2, "disagree": 0}, "on_each_pair's_order": {"agree": 0, "disagree": 0, "too_close_to_tell": 1}}, "HSE06 against r²SCAN": {"on_each_member's_sign": {"agree": 2, "disagree": 0}, "on_each_pair's_order": {"agree": 0, "disagree": 0, "too_close_to_tell": 1}, "mean_difference": 0.0, "mean_absolute_difference_as_percent_of_the_mean_size": 0.0, "mean_absolute_difference_in_changes_between_members_as_percent_of_their_mean_size": null}, "PBEsol against r²SCAN": {"on_each_member's_sign": {"agree": 2, "disagree": 0}, "on_each_pair's_order": {"agree": 0, "disagree": 0, "too_close_to_tell": 1}, "mean_difference": 0.01, "mean_absolute_difference_as_percent_of_the_mean_size": 0.0, "mean_absolute_difference_in_changes_between_members_as_percent_of_their_mean_size": null}}}, {"quantity": "shift from free BCl3's Cl bonded to B, in eV", "methods_and_checks": ["Plane-wave PAW DFT in VASP 6.6.1, as the difference of total energies with and without a core hole, corrected on a surface for the hole's periodic images. Each functional takes the same structure, which r²SCAN+rVV10 in our DFT code relaxed, mostly from a learned potential's proposal. Each element's binding energies are tied to one measured line, so the functionals' agreement on their size shows little, and it's their changes between members that test them. The runs have a frozen core, and on our test molecules r²SCAN's 2p shifts of Al, Si, P and S were on average 6 to 7% larger than all-electron PySCF's, by up to 0.6 eV, and some metals' were off by as large a share or more. A small shift whose initial- and final-state parts nearly cancel can be off by a larger one. A member with unlike atoms of an element gives the sort that its note names. Unless the quantity names an element, that atom can be of another element from one member to the next, as the one that binds comes first. Outside metals each face has its own zero, its vacuum level, so a change of binding energy between faces includes that of their potentials, and spectra wouldn't show it as it stands. Members can differ in their site and coverage, and their own records have the known errors."], "members": [{"member": "bare monoclinic HfO₂(-111)", "note": "2p3/2 of Cl in BCl3, bonded to B, and to Hf of the surface; counted from free BCl3's Cl bonded to B; its sort is unchecked against measurements", "r²SCAN": -2.69, "HSE06": -2.7, "PBEsol": -2.65}, {"member": "hydroxylated monoclinic HfO₂(-111), with 2.3 terminal OH and 2.3 bridging OH per nm²", "note": "2p3/2 of Cl in BCl3, bonded to B, and to Hf of the surface; counted from free BCl3's Cl bonded to B; its sort is unchecked against measurements", "r²SCAN": -2.74, "HSE06": -2.76, "PBEsol": -2.73}], "agreement": {"margin": 0.1, "all methods": {"on_each_member's_sign": {"agree": 2, "disagree": 0}, "on_each_pair's_order": {"agree": 0, "disagree": 0, "too_close_to_tell": 1}}, "HSE06 against r²SCAN": {"on_each_member's_sign": {"agree": 2, "disagree": 0}, "on_each_pair's_order": {"agree": 0, "disagree": 0, "too_close_to_tell": 1}, "mean_difference": -0.015, "mean_absolute_difference_as_percent_of_the_mean_size": 0.6, "mean_absolute_difference_in_changes_between_members_as_percent_of_their_mean_size": null}, "PBEsol against r²SCAN": {"on_each_member's_sign": {"agree": 2, "disagree": 0}, "on_each_pair's_order": {"agree": 0, "disagree": 0, "too_close_to_tell": 1}, "mean_difference": 0.025, "mean_absolute_difference_as_percent_of_the_mean_size": 0.9, "mean_absolute_difference_in_changes_between_members_as_percent_of_their_mean_size": null}}}, {"quantity": "shift from the substrate's own line, of a surface atom that the species has changed, in eV", "methods_and_checks": ["Plane-wave PAW DFT in VASP 6.6.1, as the difference of total energies with and without a core hole, corrected on a surface for the hole's periodic images. Each functional takes the same structure, which r²SCAN+rVV10 in our DFT code relaxed, mostly from a learned potential's proposal. Each element's binding energies are tied to one measured line, so the functionals' agreement on their size shows little, and it's their changes between members that test them. The runs have a frozen core, and on our test molecules r²SCAN's 2p shifts of Al, Si, P and S were on average 6 to 7% larger than all-electron PySCF's, by up to 0.6 eV, and some metals' were off by as large a share or more. A small shift whose initial- and final-state parts nearly cancel can be off by a larger one. A member with unlike atoms of an element gives the sort that its note names. Unless the quantity names an element, that atom can be of another element from one member to the next, as the one that binds comes first. Outside metals each face has its own zero, its vacuum level, so a change of binding energy between faces includes that of their potentials, and spectra wouldn't show it as it stands. Members can differ in their site and coverage, and their own records have the known errors."], "members": [{"member": "bare monoclinic HfO₂(-111)", "note": "4f7/2 of surface Hf bonded to 6 O, and to Cl of the species; its sort is unchecked against measurements", "r²SCAN": 0.13, "HSE06": 0.15, "PBEsol": 0.1}, {"member": "hydroxylated monoclinic HfO₂(-111), with 2.3 terminal OH and 2.3 bridging OH per nm²", "note": "4f7/2 of surface Hf bonded to 6 O, and to Cl of the species; its sort is unchecked against measurements", "r²SCAN": 0.07, "HSE06": 0.09, "PBEsol": 0.07}], "agreement": {"margin": 0.1, "all methods": {"on_each_member's_sign": {"agree": 0, "disagree": 0, "too_close_to_tell": 2}, "on_each_pair's_order": {"agree": 0, "disagree": 0, "too_close_to_tell": 1}}, "HSE06 against r²SCAN": {"on_each_member's_sign": {"agree": 1, "disagree": 0, "too_close_to_tell": 1}, "on_each_pair's_order": {"agree": 0, "disagree": 0, "too_close_to_tell": 1}, "mean_difference": 0.02, "mean_absolute_difference_as_percent_of_the_mean_size": null, "mean_absolute_difference_in_changes_between_members_as_percent_of_their_mean_size": null}, "PBEsol against r²SCAN": {"on_each_member's_sign": {"agree": 0, "disagree": 0, "too_close_to_tell": 2}, "on_each_pair's_order": {"agree": 0, "disagree": 0, "too_close_to_tell": 1}, "mean_difference": -0.015, "mean_absolute_difference_as_percent_of_the_mean_size": null, "mean_absolute_difference_in_changes_between_members_as_percent_of_their_mean_size": null}}}]}